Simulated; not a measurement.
{"formula": "SrBeAs2", "space_group": "Fmm2", "property": "relaxed structure and formation energy", "method": {"name": "r²SCAN", "program": "dft", "known_error": "On compounds other than oxides and halides in our tests, it missed measured formation enthalpies by 0.06 eV per atom and volumes by 1.6% on average. Its competing phases and elements may have used any of our builds. Put on one zero, their energies agreed within 0.13 meV per atom in nine of ten, but about one magnetic run in fifty ended in another state."}, "notes": ["A learned potential took the relaxation's first steps, and DFT finished it. No distortion of lower symmetry was looked for, except any that an order of spins or orbitals brings, so the crystal may be unstable against one.", "The hull is built from a list of measured and predicted phases of these elements, in the same method. Most of those were relaxed by a learned potential and then loosely by DFT, which in a few left the potential's cell as it was.", "A label such as As1 counts that element's sites, in the structure's order.", "The formation energy is relative to fcc Sr (ferromagnetic in r²SCAN, unlike the real metal; the moments lower that metal by about 8 meV per Sr atom), hcp Be and black As (not its usual form).", "Our list of phases has no other structure of this formula, so none was compared."], "caution": "Some of these results are doubtful; see the notes after them.", "structure": {"cell": {"a": 5.602, "b": 21.793, "c": 5.518}, "sites": [["Sr", "8c", 0, 0.1139, 0], ["Be", "8b", 0.25, 0.25, 0.2497], ["As", "8c", 0, 0.19, 0.4997], ["As", "8d", 0.2203, 0, 0.2719]], "relaxed_in": "r²SCAN", "before_relaxation": {"source": "a calculated one from the Alexandria database", "space_group": "Fmm2", "cell": {"a": 5.602, "b": 21.875, "c": 5.564}, "sites": [["Sr", "8c", 0, 0.1146, 0], ["Be", "8b", 0.25, 0.25, 0.2472], ["As", "8c", 0, 0.1899, 0.4982], ["As", "8d", 0.2226, 0, 0.27]]}}, "values": {"formation_energy_eV_per_atom": -0.804, "energy_above_hull_meV_per_atom": 5, "cohesive_energy_eV_per_atom": 3.64, "band_gap_eV": 0.0, "states_at_fermi_level_per_eV_per_atom": 0.008, "unenhanced_sommerfeld_coefficient_mJ_per_K2_per_mol_of_atoms": 0.02, "density_g_per_cm3": 4.86, "volume_Å3_per_atom": 21.05, "magnetic_order": "none", "dimensions_of_bonding": 3, "is_polar": true, "nearest_neighbours_Å": {"Be–As": 2.36, "As–As": 2.47, "Sr–As": 3.15}, "neighbours": {"Sr": "8 As at 3.15 to 3.25 Å", "Be": "4 As at 2.36 Å [BeAs₄ tetrahedron]", "As1": "4 Be at 2.36 Å and 4 Sr (2 at 3.22 and 2 at 3.25 Å)", "As2": "3 As (1 at 2.47 and 2 at 2.78 Å) and 4 Sr (2 at 3.15 and 2 at 3.19 Å)"}, "shortest_distances_of_other_pairs_Å": {"Be–Be": 2.76, "Sr–Be": 3.56, "Sr–Sr": 3.93}, "lowest_mixture_of_other_formulas": [{"formula": "SrBe2As2", "space_group": "I4/mmm", "share_of_atoms": 0.625, "formation_energy_eV_per_atom": -0.738, "structure_is_from": "OQMD"}, {"formula": "SrAs3", "space_group": "C2/m", "share_of_atoms": 0.2, "formation_energy_eV_per_atom": -0.731, "structure_is_from": "the Materials Project"}, {"formula": "Sr3As4", "space_group": "Fdd2", "share_of_atoms": 0.175, "formation_energy_eV_per_atom": -1.151, "structure_is_from": "the Materials Project"}], "energy_above_that_mixture_meV_per_atom": 5}, "notes_on_the_results": {"notes": ["The states at the Fermi level are averaged over about 0.1 eV. The mesh of k-points doesn't resolve so few, so they and the Sommerfeld coefficient are only rough.", "Through its 8 As, Sr shares faces with 5 Sr, edges with 4 Be, and corners with 8 Sr and 8 Be. Through its 4 As, Be shares edges with 4 Sr and 4 Be, and corners with 8 Sr and 4 Be (Be–As–Be 113°).", "The relaxed crystal is itself among the listed phases, one from Alexandria.", "No moments survive from a start with parallel spins.", "Any gap is under 0.05 eV, as the valence and conduction bands touch or nearly do.", "Its bands, in r²SCAN, touch or overlap only slightly, and that functional can close a real gap."]}, "run_times": {"relaxation_and_ground_state": ["The learned potential PET-MAD, first guess at the structure, which DFT may not use (8 atoms): 13 s on 4 vCPUs (Intel Xeon).", "r²SCAN single point, 2 runs (8 atoms): 12 s (64 k-points, spin-polarised) and 15 s (256 k-points) on 4 vCPUs (Intel Xeon).", "r²SCAN relaxation (8 atoms, 128 k-points, 6 steps): 20 s on 4 vCPUs (AMD EPYC).", "r²SCAN single point with band energies, 5 runs (8 atoms, 128 k-points): from 11 s (bands at 18 k-points) to 33 s (bands at 153 k-points) on 4 vCPUs, summing to 95 s.", "r²SCAN single point with band energies (8 atoms, 128 k-points, bands at 777 k-points): 13 s on 16 vCPUs (AMD EPYC).", "Together these used 14 vCPU-minutes."]}}